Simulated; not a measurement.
{"formula": "SrAl2Ge2", "space_group": "I4/mmm", "property": "relaxed structure and formation energy", "method": {"name": "r²SCAN", "program": "dft", "known_error": "On alloys and other crystals with few anions or none in our tests, it missed measured formation enthalpies by 0.05 eV per atom and volumes by 1.5% on average. Its competing phases and elements may have used any of our builds. Put on one zero, their energies agreed within 0.13 meV per atom in nine of ten, but about one magnetic run in fifty ended in another state."}, "notes": ["A learned potential took the relaxation's first steps, and DFT finished it. No distortion of lower symmetry was looked for, except any that an order of spins or orbitals brings, so the crystal may be unstable against one.", "The hull is built from a list of measured and predicted phases of these elements, in the same method. Most of those were relaxed by a learned potential and then loosely by DFT, which in a few left the potential's cell as it was.", "The states at the Fermi level are averaged over about 0.1 eV.", "The formation energy is relative to fcc Sr (ferromagnetic in r²SCAN, unlike the real metal; the moments lower that metal by about 8 meV per Sr atom), fcc Al and diamond Ge."], "values": {"formation_energy_eV_per_atom": -0.412, "energy_above_hull_meV_per_atom": 78, "cohesive_energy_eV_per_atom": 3.76, "band_gap_eV": 0.0, "states_at_fermi_level_per_eV_per_atom": 0.12, "unenhanced_sommerfeld_coefficient_mJ_per_K2_per_mol_of_atoms": 0.28, "density_g_per_cm3": 4.26, "volume_Å3_per_atom": 22.37, "magnetic_order": "none", "dimensions_of_bonding": 3, "is_polar": false, "nearest_neighbours_Å": {"Al–Ge": 2.58, "Sr–Ge": 3.39}, "neighbours": {"Sr": "8 Ge at 3.39 Å [cube]", "Al": "4 Ge at 2.58 Å and 4 Al at 2.89 Å", "Ge": "4 Al at 2.58 Å and 4 Sr at 3.39 Å"}, "shortest_distances_of_other_pairs_Å": {"Ge–Ge": 3.54, "Sr–Al": 3.91}, "lowest_mixture_of_other_formulas": [{"formula": "Sr2Al2Ge3", "space_group": "C2/m", "share_of_atoms": 0.7, "formation_energy_eV_per_atom": -0.527, "structure_is_from": "Alexandria"}, {"formula": "Al", "share_of_atoms": 0.2}, {"formula": "Ge", "share_of_atoms": 0.1}], "energy_above_that_mixture_meV_per_atom": -43}, "structure": {"cell": {"a": 4.094, "c": 13.345}, "sites": [["Sr", "2a", 0, 0, 0], ["Al", "4d", 0, 0.5, 0.25], ["Ge", "4e", 0, 0, 0.3673]], "relaxed_in": "r²SCAN", "before_relaxation": {"source": "a calculated one from the Alexandria database", "space_group": "I4/mmm", "cell": {"a": 4.183, "c": 12.782}, "sites": [["Sr", "2a", 0, 0, 0], ["Al", "4d", 0, 0.5, 0.25], ["Ge", "4e", 0, 0, 0.3725]]}}, "notes_on_the_results": {"notes": ["The crystal lies 78 meV per atom above another structure of this formula, one from the Materials Project in space group P-3m1. That structure has a formation energy of −0.489 eV per atom and 23.1 Å³ per atom, and is listed with 5 atoms in its primitive cell. On its own mesh of k-points, that structure's gap is zero in r²SCAN. The Materials Project or the COD lists a sample in that space group.", "The relaxed crystal is itself among the listed phases, one built by analogy with a form of BaAl₂Ge₂.", "No moments survive from a start with parallel spins.", "Its electrons could fill whole bands, but these overlap the next by at least 0.71 eV."]}, "run_times": {"relaxation_and_ground_state": ["The learned potential PET-MAD, first guess at the structure, which DFT may not use (5 atoms): 10 s on 4 vCPUs (AMD EPYC).", "r²SCAN single point, 4 runs (5 atoms): from 6 s (288 k-points, light settings) to 12 s (288 k-points, spin-polarised, light settings) on 4 vCPUs (Intel Xeon), summing to 34 s.", "r²SCAN relaxation (5 atoms, 400 k-points, 6 steps): 20 s on 4 vCPUs (Intel Xeon).", "r²SCAN single point with band energies, 3 runs (5 atoms, 400 k-points): from 7 s (bands at 33 k-points) to 11 s (bands at 184 k-points) on 4 vCPUs (Intel Xeon), summing to 26 s.", "r²SCAN single point with band energies (5 atoms, 400 k-points, bands at 626 k-points): 12 s on 16 vCPUs (Intel Xeon).", "Together these used 9.2 vCPU-minutes."]}}